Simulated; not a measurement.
{"film": "amorphous In–Ti oxide (In:Ti = 5:1)", "defect": "an oxygen vacancy", "series": "Oxygen vacancies in amorphous In–Ti oxide (In:Ti = 5:1), from site to site", "method": "Plane-wave PAW DFT in our DFT code, at the one k-point (¼, ¼, ¼) and at the film's own fixed lattice. r²SCAN found the structures, with the middle of a smooth cutoff at 330 eV in the searches and then at 540 eV. HSE06, DD-PBE0 and HISS are single points at those structures, at 510 eV. DD-PBE0 has 1/ε∞ = 0.24 of exact exchange, by the film's calculated ε∞, and HISS is a double range-separated hybrid. An even number of electrons was relaxed without spin, and then tested for a lower magnetic state in r²SCAN, but in the hybrids' single points only at saddles with a narrow gap, and where Ti has about a fifth or more of r²SCAN's highest filled level. \"HSE06, relaxed\" is no single point, but has each structure converged again in HSE06. At each charge DFT relaxed starting structures about the site, and for a full shell that stayed there a learned potential proposed more. The lowest form at the site was taken, which needn't be the lowest in the cell. Where hops were searched, it then settled, step by step, into any lower minimum that it reaches with its electrons kept, either over less than 0.2 eV or, if that minimum is no hop away, by a way no higher than its lowest hop. Values are for the settled form unless they say otherwise. No search was made for single electrons on one or two Ti ions, which r²SCAN may not hold. A vacancy lies at that O site of the perfect film which is left over when all O are matched to those by the least movement, so it can move while trapped electrons stay on some of the same metals. An ionised one often settles at another site, and its main level then includes that move. Annealing, which wasn't done, would let an ionised one find lower sites and the glass close up further about it, and so raise its levels. Where no other start held two electrons, some moved metals or an O by 1 to 3 Å to make room for them, and how fast such a form arises is unknown. A formation energy has the Fermi level at the conduction edge, counts O from ½O₂ and H from ½H₂ at rest, and has Kumagai and Oba's correction for a charge's images. A level (q/q′) is the Fermi level at which those charges tie. Levels are counted from the same method's conduction edge in the perfect cell, with its atoms at rest, so a negative one is in the gap and a positive one in the band. That edge is at Γ, from a 2×2×2 mesh. Electrons that spread over more than a quarter of the atoms are the band's, and give no value. Atoms' shares and charges, lengths and harmonic wavenumbers are r²SCAN's. A free energy adds the ideal gas and three modes for each atom that comes or goes, and no other change in the film's vibrations or edges. To see whether the glass itself had relaxed, each full shell's form was undone, with any missing O put back in the best of up to 25 holes. A form one hop away wasn't, and may include such a gain. It's the end of one of the lowest few hops, and others may end lower. A metal counts as bonded to O and to H within 2.65 and 2.45 Å for In and 2.55 and 2.3 Å for Ti. A bond to O is broken or made if it passes that by 0.15 Å on both sides. Coordinates are in Å from the O, the vacant site, the H or the middle of two H.", "film's_making": "The film is modelled by 6 cubic and periodic cells of 155 atoms, with no surface and no hydrogen of their own. They're fully oxidised (In at +3, Ti at +4), so no cation dopes them, and they have no carriers. A learned potential cooled each from a melt, at 30 K/ps from 1,900 to 700 K, at no pressure. Its cations began mixed at random, and cells so small can't show whether they would separate. 1 more of this film's cells was dropped for beginning to crystallise. r²SCAN relaxed the cells to zero pressure, though a cube keeps a shear stress, mostly of 1 to 2 GPa, and aged them: it put a vacancy (neutral, and +2) or a proton at each O, or a hydride beside each metal atom, relaxed, undid that and relaxed again, and kept forms that were over 0.04 eV lower with no O–O or metal–metal bond. A wider search can still find lower ones. A sputtered or ALD film isn't made so, and its structure may differ.", "known_errors": "A random sample of defects was repeated, across some tens of amorphous oxides of In or Sn with various other cations. At the same structures, 34 r²SCAN levels differed in VASP by 0.03 eV, and 70 formation energies by 0.05 (root mean squares; 2 and 4% of the gap). From each method's conduction edge, 136 levels lay on average 0.53 eV higher in r²SCAN than in the RPA with G₀W₀'s edge, and 0.38 higher in HSE06 (20 and 14% of G₀W₀'s gap). DD-PBE0's and HISS's differed from the RPA's by 2 and 4% of it (root mean squares), though their gaps are 19 and 23% wider. None of those was a one-electron level, or that of a hydroxyl's own search. The following tests are of the same methods in amorphous In–Ga–Zn oxides, and not in this film. At 34 sites r²SCAN's search was repeated with twice the effort and another seed. Of their 60 forms, 49 kept their energy within 0.05 eV. Seven came out lower, by up to 0.4 eV (about 30% of r²SCAN's gap), and four higher, by up to 0.75. Forms in five compositions were relaxed again in cells eight times as large, in r²SCAN at the lower cutoff and with no new search. Some bare vacancies then gave their electrons to the band, and fell by 0.4 to 1.5 eV (30% of r²SCAN's gap or more), so the small cell can hold forms that a film wouldn't. They were all three neutral ones whose filled level lay within 0.3 eV of the conduction edge, three of 13 from there to 0.7, and seven of nine at +1 within 0.6, but none of 13 deeper forms. With electrons kept at the defect, 39 levels moved by 0.05 eV (root mean square; 4% of that gap), and 81 formation energies by 0.06, but 20 others, in which more than five atoms move over 0.5 Å, by 0.18 (15%). Where the ionised vacancy barely stays at its site, how far it settles depends on the search. ", "lab_check": "Nothing that this method gives for defects in this film has been checked against measurements. Against six measured amorphous oxides with Sn or Mg, HSE06's gaps were on average 31% too narrow, and HISS's and DD-PBE0's 12 and 15% off (root mean squares). What follows is of the same method in oxides of In, Ga and Zn alone. We found no measured thermodynamic level or formation energy of this defect in an amorphous film, so those and their trends with composition are unchecked. In crystalline ZnO, each method makes the vacancy deep, with no stable +1 charge, as is observed. Its filled level's depth there was 32% (1.0 eV) less than its absorption peak's energy in HSE06, which misses our bar of 0.8 eV, and 9 to 11% less in DD-PBE0 and HISS. With no bar set, 53 neutral vacancies' filled levels in amorphous InGaZnO₄ were compared with the mean optical depths of states in two sorts of transistor, which were put down to vacancies only by comparison with DFT. On average HSE06's were 17 and 31% too shallow, DD-PBE0's 36 and 13% too deep, and HISS's within 15%. HSE06's gap of amorphous InGaZnO₄ is 21% under measured ones, and DD-PBE0's and HISS's are 8 to 9% over.", "cell": {"atoms": "In50 Ti10 O95", "side_Å": 12.68, "film's_density_g/cm³": 6.37}, "site": "cell 6, site 74 (In4), an O that was chosen at random, apart from its cell's others", "that_O_in_the_perfect_film": {"its_metals_(and_how_many_O_each_has)": "In at 2.07 Å (5 O), In at 2.27 Å (6 O), In at 2.30 Å (6 O), In at 2.31 Å (6 O)", "Bader_charge_e": -1.29, "electron's_potential_energy_over_the_mean_at_O_eV": -0.27, "atoms_within_3.5_Å_xyz": "O 0.00 0.00 0.00; In -1.08 1.76 0.15; In 2.24 0.34 -0.10; In -0.13 -0.96 2.09; In -0.87 -2.05 -0.62; O 1.85 -0.10 2.07; O -1.96 -1.78 1.19; O 0.61 -2.72 0.84; O -0.74 -1.20 -2.56; In 0.02 0.71 -2.87; O -0.22 2.51 -1.72; O 2.08 0.25 -2.34; O 2.03 2.48 -0.35; O -2.89 1.00 1.28; O -0.41 2.85 1.77; O 2.91 -1.62 -0.62"}, "cell's_gap_eV": {"r²SCAN": 1.66, "HSE06": 2.58, "DD-PBE0": 3.19, "HISS": 3.45, "HSE06, relaxed": 2.62}, "calculated_static_permittivity_in_the_correction": 18.1, "charges": [{"charge": "+2", "starting_structures": "22, of which 22 went to another place or bonding", "has_settled_at_another_O_site": {"its_metals_(and_how_many_O_each_has)": "In at 2.11 Å (5 O), In at 2.16 Å (5 O), In at 2.40 Å (6 O), In at 2.62 Å (6 O)", "Bader_charge_e": -1.26, "electron's_potential_energy_over_the_mean_at_O_eV": 0.23}, "from_the_chosen_site_Å": 4.23, "film's_change": {"furthest_move": "O by 2.64 Å", "move_over_0.5_Å": "3 O", "bonds_broken": "3 In–O", "bonds_made": "5 In–O"}, "atoms_within_3.5_Å_xyz": "O -1.75 0.11 -0.82; In -1.43 -1.63 0.38; O 0.80 -1.99 0.72; In 2.28 -0.57 0.84; O 1.57 1.21 1.65; In -0.64 0.08 -2.61; O 0.06 -1.88 -2.19; In 0.10 2.76 1.43; O 3.02 0.35 -0.92; In 1.96 2.12 -1.35; O 0.35 3.12 -0.68; O 1.29 0.84 -3.08; O -0.88 1.60 2.93; O -3.14 -0.44 1.35; O -1.97 2.78 0.77", "formation_energy_eV": {"r²SCAN": 2.09, "HSE06": 2.11, "DD-PBE0": 2.69, "HISS": 3.02, "HSE06, relaxed": 2.2}, "of_which_the_images'_correction_in_r²SCAN_eV": 0.24}, {"charge": "+1", "starting_structures": "5, of which 5 gave electrons to the conduction band", "no_form": "r²SCAN found none here, and the hybrids weren't tried."}, {"charge": "0", "starting_structures": "39, of which 9 gave electrons to the conduction band", "trapped_electrons": {"of_the_highest_filled_level": "In with 3 O has 19% (and gains 0.64 e), In with 4 O has 15% (and gains 0.48 e)", "closest_of_those_metals": "In–In at 2.80 Å, against 3.62 in the perfect film"}, "film's_change": {"furthest_move": "O by 1.49 Å", "move_over_0.5_Å": "9 O and 2 In", "bonds_broken": "8 In–O", "bonds_made": "5 In–O"}, "atoms_within_3.5_Å_xyz": "O -1.25 -0.60 0.58; In 0.32 1.58 0.27; In -0.30 -2.10 -0.72; In -0.08 -0.98 2.32; In 2.57 0.00 -0.19; O -0.75 -1.09 -2.51; O 1.96 -2.01 -0.86; O -0.18 2.45 -1.67; O 0.53 -2.73 1.16; In 0.03 0.77 -2.94; O 2.15 0.21 -2.40; O -0.59 2.80 1.71; O 1.72 -0.17 2.98", "trapped_electrons'_Kohn–Sham_level_eV": {"r²SCAN": -0.99, "HSE06": -1.55, "DD-PBE0": -2.16, "HISS": -2.08, "HSE06, relaxed": -1.68}, "formation_energy_eV": {"r²SCAN": 3.23, "HSE06": 2.76, "DD-PBE0": 2.76, "HISS": 3.05, "HSE06, relaxed": 2.67}}], "level_(+2/0)_from_the_conduction_edge_eV": {"r²SCAN": 0.57, "HSE06": 0.32, "DD-PBE0": 0.03, "HISS": 0.02, "HSE06, relaxed": 0.24}, "stable_charge_at_the_conduction_edge,_before_any_hop": {"r²SCAN": "+2", "HSE06": "+2", "DD-PBE0": "+2", "HISS": "+2", "HSE06, relaxed": "+2"}, "those_methods_agree_on_it": true, "note_on_the_runs": "A run of rough relaxations has up to four, with the time of all and the steps of the longest.", "run_times": ["rough r²SCAN relaxations of a search, in our DFT code, 37 runs (154 to 155 atoms): 125 to 4,699 s each on 4 vCPUs (AMD EPYC, Intel Xeon).", "relaxations with a learned potential, and not DFT (154 atoms): 7 s on one shared H100.", "r²SCAN relaxation and single point, in our DFT code, 3 runs (154 to 155 atoms): 238 to 470 s each on 8 vCPUs (AMD EPYC, Intel Xeon).", "single points in HSE06, DD-PBE0, HISS, with the search for lower states, in our DFT code, 3 runs (154 to 155 atoms): 45 to 93 s each on one H100.", "HSE06 relaxation and single point, in our DFT code, 3 runs (154 to 155 atoms): 23 to 27 s each on one H100.", "the molecule O₂ in each method, in our DFT code (2 atoms): 331 s on 8 vCPUs (AMD EPYC 9755).", "r²SCAN force constants by finite differences, in our DFT code (155 atoms): 269 s on 8 vCPUs (Intel Xeon).", "single points in r²SCAN, HSE06, DD-PBE0, HISS, with the search for lower states, in our DFT code (155 atoms): 118 s on one H100.", "single points in HSE06, with the search for lower states, in our DFT code (155 atoms): 712 s on 32 vCPUs (AMD EPYC)."]}